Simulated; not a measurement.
{"formula": "Tl3Ce2ScS6", "space_group": "C2/m", "property": "band gap", "method": {"name": "HSE06, without phonons or spin–orbit coupling", "program": "dft", "known_error": "We have no test on such magnets, and in our tests on 44 magnetic insulators of 3d metals HSE06 missed the measured gap by 0.7 eV on average."}, "notes": ["The least direct gap is taken within one spin.", "HSE06's band edges were sought on its k-mesh, at points where the ground state's bands lie at or near their edges, and where its own levels pointed to a narrower gap. So a place that symmetry doesn't fix is usually taken from those bands, and is only rough.", "Spin–orbit coupling, which is left out, splits a partly filled f shell, and may change this gap markedly.", "Coordinates of k are in the reciprocal axes of the conventional cell.", "The remaining notes are on the crystal's structure and ground state.", "r²SCAN leaves the 4f electron of trivalent Ce at the Fermi level, which can make an insulator a metal. A partly filled 4f shell has several states in r²SCAN, and a calculation can end in one that is up to 0.1 eV per atom above the lowest.", "r²SCAN+rVV10 can choose the wrong magnetic order, or give one to a crystal that really has none."], "caution": "The crystal's structure or ground state is in some doubt; see the notes after the results.", "structure": {"cell": {"a": 7.041, "b": 12.154, "c": 7.745, "beta": 107.51}, "sites": [["Tl", "2a", 0, 0, 0], ["Tl", "4g", 0, 0.3304, 0], ["Ce", "4h", 0, 0.1664, 0.5], ["Sc", "2d", 0, 0.5, 0.5], ["S", "4i", 0.2578, 0, 0.7057], ["S", "8j", 0.2211, 0.3452, 0.6982]], "relaxed_in": "r²SCAN+rVV10", "starting_structure": "a calculated one from the Alexandria database"}, "values": {"band_gap_eV": 2.08, "gap_type": "between opposite spins", "valence_top_at": "zone-boundary point k = (0, 0, 0.5)", "conduction_bottom_at": "near k = (0.6, 0, −0.48)", "least_direct_gap_eV": 2.44, "least_direct_gap_at": "zone-boundary point k = (0, 0, 0.5)", "band_gap_with_spin_orbit_eV": null}, "ground_state": {"method": "r²SCAN+rVV10", "program": "dft", "energy_above_hull_meV_per_atom": 19, "band_gap_eV": 0.68, "band_gap_with_spin_orbit_eV": 0.61, "magnetic_order": "ferromagnetic", "kind_of_order_is_decided_in_this_method": false}, "notes_on_the_results": {"notes": ["The valence top is in the minority spin, and the conduction bottom in the other.", "HSE06 with spin–orbit coupling isn't set up here for magnets. The change that the coupling makes in r²SCAN+rVV10 would leave a gap of 2.01 eV, but what it does to this partly filled shell there needn't hold in HSE06.", "The remaining notes are on the crystal's structure and ground state.", "One compound that might be among its lowest competing phases, Ce₃ScS₆ (structure by analogy, space group Pnnm, with 40 atoms in its primitive cell), went uncalculated, so the energy above the hull may be too low.", "The magnetic order is undecided, since the lowest states are too close to rank with confidence.", "The magnetic order is in doubt, since the runs that ranked the orders may have filled the orbitals differently."]}, "run_times": {"this_property": ["HSE06 single point with band energies (12 atoms, 3×3×3 k-mesh, bands at 9 k-points, spin-polarised): 5.3 min on 16 vCPUs (Intel Xeon)."]}}